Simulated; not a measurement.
{"property": "charge levels of a point defect", "host": "θ-Al₂O₃", "formula": "Al2O3", "space_group": "C2/m", "defect": "a vacancy of O", "symbol": "v_O", "method": "The defects' values and the gaps are calculated by DFT, and not measured. The main ones are the hybrid HSE06's, with PBE0's and r²SCAN's beside them where those were obtained. The program is the DFT code, a plane-wave PAW code, at 420 eV, with one mean-value k-point in each supercell. In every functional the cell is held at r²SCAN's lattice, and the host's sites and the distances between them are r²SCAN's. At each charge r²SCAN relaxed many starts in the small cell (sites, bonds made or broken, spins and random moves), and the best of those in the main cell. HSE06 then relaxed the best few at the charges that might be stable, with further starts where a carrier might settle on one atom. PBE0, whose gap is wider, relaxed HSE06's lowest states again. Charged cells have Kumagai and Oba's correction (Phys. Rev. B 89, 195205), by our own code, with the static permittivity. Band edges are the perfect crystal's in the same functional, a hybrid's from a coarse mesh plus r²SCAN's change to a fine one, and they aren't shifted to the measured gap. As a check of the size, r²SCAN's lowest structures were relaxed again in the large cell. There is no spin–orbit coupling, dispersion term or vibrational energy. Each run's spin is collinear and fixed. Open shells with no net spin were tried only on dangling bonds in a covalent crystal, or where some moments had turned over by themselves. Holes on separate anions were mostly tried only with parallel spins, so their net spin is undecided.", "known_error": "Against 60 measured levels of pairs, most of them in Si and none a deep one in an oxide, this method's HSE06 missed by 0.09 eV on average and by at most 0.42, so close levels or spins may be in the wrong order, and 14 of the 60 came out metastable or at or beyond a band's edge. Against 18 measured binding energies HSE06 missed by 0.21 eV on average and by at most 0.74, nearly always binding too strongly. Other functionals' values weren't checked against measurements. Levels in wide-gap oxides and nitrides are probably less sure, since they move with the share of exact exchange. The large cell moved about 95% of r²SCAN's levels and bindings by 0.09 eV or less, though it tends to move a layered host's further. Searching 61 defects again, with three times the random moves, found a lower state in HSE06 for 5 of them, by 0.2 to 0.5 eV, and at 7 of 183 stable charges.", "definitions": "Each charge has the lowest sites, shape and spin that were found for it, so a level may join states on unlike sites. Levels are thermodynamic. Stable charges, structures and unlabelled values are HSE06's. A level at or just beyond an edge is of a localised state, and may lie inside the real gap, above all where HSE06's is too narrow. Another functional's values are for the same charges, from its own valence band, and may lie outside its own gap. They're left out where no such state was obtained in it, or its lowest isn't counted. A state isn't counted if a carrier has over 30% of its weight spread on the far half of the atoms, so shallow, hydrogen-like levels are missing, and such a donor or acceptor shows as charged across the gap. Nor is one in which the host breaks down at an extreme charge, by joining its anions with more holes than the parts bring or by further atoms leaving their sites, though most that have a milder charge's shape do count, as do most pairs with v_O at +2. Such states weren't searched in full. A state's energy is its cell's less the perfect cell's, with its electrons exchanged at the valence band's top and no reservoir for its atoms. Its nearest atoms are in Å from its middle. An atom's moment is the spin in its share of the cell, which can be a neighbour's dangling bond's. A small v is a vacancy.", "notes_with_values_in_HSE06_unless_they_name_another_method": [], "band_gap_eV": {"HSE06": 6.57, "PBE0": 7.32, "r2SCAN": 5.55}, "stable_charges_in_HSE06": [2, 0, -1], "charge_transition_levels": [{"transition": "(+2/0)", "above_valence_band_eV": {"HSE06": 3.3, "PBE0": 3.69, "r2SCAN": 2.42, "r2SCAN_in_the_large_cell": 2.42}, "below_conduction_band_in_HSE06_eV": 3.26}, {"transition": "(0/-1)", "above_valence_band_eV": {"HSE06": 6.51, "PBE0": 6.91, "r2SCAN": 5.64, "r2SCAN_in_the_large_cell": 5.63}, "below_conduction_band_in_HSE06_eV": 0.06}], "levels_of_metastable_charges_between": [{"transition": "(+2/+1)", "above_valence_band_eV": {"HSE06": 3.62, "PBE0": 4.01, "r2SCAN": 2.63, "r2SCAN_in_the_large_cell": 2.62}, "below_conduction_band_in_HSE06_eV": 2.94}, {"transition": "(+1/0)", "above_valence_band_eV": {"HSE06": 2.98, "PBE0": 3.38, "r2SCAN": 2.21, "r2SCAN_in_the_large_cell": 2.21}, "below_conduction_band_in_HSE06_eV": 3.58}], "states": [{"method": "HSE06", "charge": 2, "stable_for_fermi_levels_eV": [0.0, 3.3], "net_spin_μB": 0, "structure": "One Al lies between the sites, with 6 O at 1.74 to 2.21 Å. A 4-fold site of Al is empty, 1.20 Å from the Al. A 3-fold site of O is empty, 2.95 Å from the Al. The two empty sites are 1.75 Å apart.", "energy_eV": {"HSE06": 564.504}, "of_which_Kumagai_Oba_correction_eV": 0.619, "nearest_atoms": ["Al -0.43 0.00 -1.31", "O -0.95 1.42 -0.45", "O -0.95 -1.43 -0.44", "O 1.31 0.00 -1.56", "Al 0.04 -1.65 2.85", "Al 0.04 1.65 2.86", "O -0.44 -1.32 -3.04", "O -0.44 1.34 -3.05", "O -2.50 0.00 -2.10", "O -0.08 0.00 3.90", "Al -1.49 0.01 -3.59"], "next_state_found": {"method": "HSE06", "higher_by_eV": {"HSE06": 0.13}, "net_spin_μB": 0, "structure": "One Al lies between the sites, with 4 O at 1.72 to 1.93 Å. A 4-fold site of Al is empty, 1.07 Å from the Al. A 4-fold site of O is empty, 2.85 Å from the Al. The two empty sites are 1.80 Å apart."}}, {"method": "HSE06", "charge": 1, "stable_for_fermi_levels_eV": null, "net_spin_μB": 1, "structure": "A 3-fold site of O is empty. Its largest moments, in μB, are 0.42 on Al, 0.12 on Al and 0.12 on Al.", "energy_eV": {"HSE06": 568.129}, "of_which_Kumagai_Oba_correction_eV": 0.153}, {"method": "HSE06", "charge": 0, "stable_for_fermi_levels_eV": [3.3, 6.51], "net_spin_μB": 0, "structure": "A 3-fold site of O is empty.", "energy_eV": {"HSE06": 571.114}, "of_which_Kumagai_Oba_correction_eV": 0, "nearest_atoms": ["Al 0.88 -1.31 0.27", "Al 0.88 1.31 0.27", "Al -1.91 0.00 -0.35"]}, {"method": "HSE06", "charge": -1, "stable_for_fermi_levels_eV": [6.51, 6.57], "net_spin_μB": 1, "structure": "A 3-fold site of O is empty. Its largest moments, in μB, are 0.27 on Al, 0.19 on Al and 0.18 on Al.", "energy_eV": {"HSE06": 577.625}, "of_which_Kumagai_Oba_correction_eV": 0.238, "nearest_atoms": ["Al -0.90 -1.22 -0.28", "Al -0.93 1.24 -0.29", "Al 1.83 -0.01 0.30"], "next_state_found": {"method": "HSE06", "higher_by_eV": {"HSE06": 0.59}, "net_spin_μB": 1, "structure": "A 3-fold site of O is empty. Its largest moments, in μB, are 0.24 on Al, 0.19 on Al and 0.10 on Al."}}, {"method": "HSE06", "charge": -2, "stable_for_fermi_levels_eV": null, "net_spin_μB": 0, "structure": "A 3-fold site of O is empty. Of the host's other atoms, these have drawn together: Al–O from 3.21 to 1.99 Å. Of the host's other atoms, these have drawn apart: O–Al from 1.87 to 2.58 Å.", "energy_eV": {"HSE06": 584.81}, "of_which_Kumagai_Oba_correction_eV": 0.794}], "search": {"charges_tried": [-2, -1, 0, 1, 2], "r2SCAN_relaxations_in_the_small_cell": 306, "r2SCAN_relaxations_in_the_main_cell": 29, "HSE06_relaxations": 14}, "host_crystal": {"lattice": "relaxed in r²SCAN", "primitive_cell_Å": ["0.0000 2.9092 0.0000", "-1.3529 0.0000 5.4543", "5.9033 -1.4546 -0.0127"], "atoms_Å": ["Al 0.6674 0.0000 1.6106", "Al 3.8830 1.4546 3.8310", "Al 3.7904 0.0000 0.9883", "Al 0.7599 1.4546 4.4533", "O 1.0732 0.0000 3.3170", "O 3.4771 1.4546 2.1246", "O 1.9574 0.0000 0.3608", "O 2.5929 1.4546 5.0808", "O 4.8216 0.0000 4.1177", "O -0.2713 1.4546 1.3239"], "static_permittivity_in_r2SCAN_xx_yy_zz": [8.1, 8.5, 8.4], "supercells": {"small": {"atoms": 100, "nearest_image_Å": 10.2}, "main": {"atoms": 190, "nearest_image_Å": 12.9, "matrix": [[4, -1, 0], [1, -1, -2], [3, 2, 1]], "k_point": [0.188, 0.353, 0.25]}, "large": {"atoms": 380, "nearest_image_Å": 16.2}}}, "run_times": ["search of many r²SCAN relaxations, four at a time, in the small cell, 5 runs (99 atoms): 661 to 1,057 s each on 16 vCPUs (AMD EPYC).", "r²SCAN relaxation, in the main cell, 30 runs: 33 to 212 s each on 8 vCPUs (AMD EPYC).", "HSE06 band edges, in the primitive cell (10 atoms): 11 s on 32 vCPUs (AMD EPYC).", "r²SCAN band edges, in the primitive cell, 2 runs (10 atoms): 6 to 38 s each on 32 vCPUs (AMD EPYC).", "HSE06 relaxation, in the main cell, 15 runs: 5 to 11 s each on one H100.", "r²SCAN relaxation, in the large cell, 6 runs: 4 to 8 s each on one H100.", "PBE0 relaxation, in the main cell, 6 runs: 5 to 7 s each on one H100.", "PBE0 band edges, in the primitive cell (10 atoms): 12 s on 32 vCPUs (AMD EPYC)."]}